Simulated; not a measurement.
{"formula": "BaBiBS4", "space_group": "C2/m", "property": "point defect", "of": {"defect": "Pb on Bi's site"}, "method": {"name": "r²SCAN supercell at one k-point, searched from several starting structures in PBEsol, corrected for its size, and set against HSE06's band edges", "program": "VASP 6.6.1, with our DFT code for the band edges and the permittivity, and pydefect 0.10.1 for the correction", "known_error": "Twenty-four acceptors' levels were 0.26 eV from measured ones on average, and mostly too deep; formation energies were 0.5 eV off for Schottky and Frenkel pairs, nearly all in halides, and a like calculation of neutral oxygen vacancies was 0.8 eV off."}, "notes": ["Spin–orbit coupling is left out, and could move a level in the 6p shell of Pb by half an eV or more, though hardly one in its 6s shell.", "Only the nearest neighbours are listed, so longer bonds may be left out. In such a compound of Bi, HSE06's gap may be too wide as well as too narrow, and the levels' depths err with it. The edges' error also passes into the formation energies of charged states, and of those with a shallow or localised carrier.", "The remaining notes are on the crystal's structure and ground state.", "Without spin–orbit coupling, the gap in r²SCAN of a compound of Pb, Bi or Po can be far wider than the real one, as it is in PbTe and Bi₂Te₃.", "With spin–orbit coupling a gap in r²SCAN is usually too narrow, so it needn't be nearer the real one than the gap without."], "values": {"host_band_gap_eV": 2.79, "stable_charges": [1, -1], "transition_levels": [{"charges": "+1/-1", "above_valence_band_eV": 0.9, "below_conduction_band_eV": 1.89}], "formation_energy_with_fermi_level_at_valence_band_top_eV": {"+1": -0.5, "-1": 1.3}, "formation_energy_with_fermi_level_in_mid_gap_eV": -0.09, "growth_for_these_energies": {"favours_the_defect": "most", "chemical_potentials_from_elements_at_0_K_eV": {"Pb": -1.31, "Bi": -1.12}, "in_equilibrium_with": ["solid BaB₂S₄ from the Materials Project", "solid PbS from the Materials Project", "solid Ba₇B₄S₁₃ from the Materials Project", "solid BaB₂S₆ (structure by analogy)"]}}, "structure": {"cell": {"a": 15.173, "b": 6.269, "c": 7.676, "beta": 101.29}, "sites": [["Ba", "4i", 0.1805, 0, 0.1905], ["Bi", "4i", 0.4515, 0, 0.2419], ["B", "4i", 0.1041, 0, 0.656], ["S", "4i", 0.0348, 0, 0.82], ["S", "4i", 0.3397, 0, 0.9546], ["S", "8j", 0.1395, 0.2477, 0.5708]], "relaxed_in": "r²SCAN", "starting_structure": "a measured one from the Crystallography Open Database"}, "ground_state": {"method": "r²SCAN", "program": "our DFT code", "energy_above_hull_meV_per_atom": 0, "magnetic_order": "none"}, "notes_on_the_results": {"notes": ["Charges from +1 to −1 were calculated, in a supercell of 56 atoms whose images lie 9.9 Å apart. There, at one mean-value k-point, away from Γ, VASP relaxed eleven defect structures with PBEsol, and then, with r²SCAN, the best at each charge that the defect held. A relaxation stops, often at its first step in the second functional, once it is predicted to gain under 4 meV more in the first or 8 meV in the second, and that gain is counted. One that runs out of steps may have up to 50 meV left. The size correction (after Kumagai and Oba) uses a static permittivity taken as 8 to over 200 by axis. In our DFT code's perturbation theory with r²SCAN a polar vibration is too near zero in frequency to fix the permittivity, and that vibration is taken as real and very soft.", "Aligned by the mean electrostatic potential, HSE06's valence-band top lies 0.34 eV below r²SCAN's, and its conduction-band bottom 0.11 eV above r²SCAN's, whose gap is 2.34 eV with the supercell's settings. These values leave out spin–orbit coupling, which narrows the ground state's gap by 0.31 eV. Unless it is said below, a deep level stays put while those edges move, so its depth changes by that edge's shift.", "The level (+1/−1) takes more than one electron at once (negative U), and there the charge 0 lies 0.21 eV higher with its hole self-trapped (and its self-interaction taken out).", "At a charge of −1, it has 4 S at 2.64 to 3.21 Å, where Bi had 4 S at 2.51 to 3.18 Å. At a charge of +1, it has 7 S at 2.80 to 3.34 Å and 1 B at 3.26 Å, where Bi had 3 S at 2.51 to 2.69 Å and 1 B at 3.38 Å, and lies 0.8 Å off the site, and 2 S atoms have moved 1.0 to 1.1 Å off their sites, and two S have formed a bond of 2.09 Å.", "The following capture's numbers are only for information, and aren't settled, since one of its two states is never stable. At a charge of 0 the defect can capture an electron from the conduction-band bottom, which frees 2.09 eV. The atoms then move, by 10.1 amu^½ Å in mass-weighted distance, and give 0.96 eV to phonons, so the emission peaks at 1.13 eV. Of that relaxation, 0.34 eV is the correction for the cell's size, mostly for the ions' polarisation beyond it. The motion and its forces are only those within the cell. By the forces that set off that motion, the phonons' mean energy is 30 meV, and so the Huang–Rhys factor is 32. That makes the band 0.40 eV wide at half its height in the cold, and 0.55 eV at 300 K. The two states' parabolas cross 0.33 eV up, which is the classical barrier to capture without light. Any error in HSE06's gap passes into these energies. This capture is at the level (0/−1), 0.69 eV above the valence-band top and 2.09 eV below the conduction-band bottom. That isn't among the levels above, since the state at a charge of 0 misses being stable by 0.21 eV where it comes nearest. In that state the hole traps itself. 33% of its orbital is on one S, with 51% in all on three more S, up to 6.3 Å away. The first S's bond to B, of 1.81 Å, shortens by 0.02 Å, its bond to Bi, of 2.69 Å, lengthens by 0.63 Å, and its 2 bonds to Ba, of 3.30 to 3.41 Å, change by between −0.10 and +0.03 Å. The S moves 0.25 Å relative to those neighbours.", "With the Fermi level at the valence-band top, the formation energy is 0.61 eV at a charge of 0. By these runs that charge is never stable.", "With the Fermi level less than 0.50 eV above the valence-band top, or less than 1.48 eV below the conduction-band bottom, its energy is below zero, so it would form until it had pushed the Fermi level back."]}, "run_times": {"this_property": ["Our DFT code, r²SCAN single point (14 atoms, 30 k-points): 9 s on 4 vCPUs (AMD EPYC).", "Our DFT code, HSE06 single point with band energies (14 atoms, 30 k-points, bands at 5 k-points): 3.0 min on 16 vCPUs (AMD EPYC).", "Our DFT code, r²SCAN single point with band energies (14 atoms, 64 k-points, bands at 4 k-points): 15 s on 4 vCPUs (AMD EPYC).", "Our DFT code, r²SCAN DFPT Γ-point phonons, permittivity and Born charges with their ground state (14 atoms, 48 k-points, further k-points of its own for the field's response): 59 s on 16 vCPUs (AMD EPYC).", "Our DFT code, r²SCAN DFPT Γ-point phonons with their ground state (14 atoms, 192 k-points): 82 s on 16 vCPUs (AMD EPYC).", "pydefect, finite-size charge corrections, 17 runs: 3 to 8 s each on 4 vCPUs (AMD EPYC), summing to 76 s.", "Its runs, timed or not, include those on the perfect crystal, and any on an element, but not those behind its hull of competing phases."]}}